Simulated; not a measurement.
{"formula": "Na3Pa2NbN6", "space_group": "C2/m", "property": "electric field gradients and quadrupole couplings", "method": {"name": "r²SCAN", "program": "dft", "known_error": "In our tests on 74 crystals, 83 quadrupole couplings of various elements lay typically 10% from the measured ones, and within 25% four times in five, though small ones can be far off."}, "notes": ["The gradients are for atoms at rest. Vzz is the tensor's principal value of largest size. A coupling is the size of eQVzz/h, for the isotope's tabulated quadrupole moment Q (Stone, IAEA, INDC(NDS)-0833, 2021). A site's number counts its element's sites in the structure's order. The gradients are calculated with harder PAW data than usual, which can change the gradients at elements other than Pa by about a tenth.", "Spin–orbit coupling is left out, which can move the gradients at and beside Pa. In our tests it moved some heavy elements' by next to nothing, and Bi's in Bi₂Se₃ by over half.", "The remaining notes are on the crystal's structure and ground state.", "Few compounds of Pa have been made, so a missing competing phase is likelier than usual.", "The gap in r²SCAN is typically 20 to 30% too narrow, by our tests.", "With spin–orbit coupling a gap in r²SCAN is usually too narrow, so it needn't be nearer the real one than the gap without."], "caution": "Some of these results are doubtful; see the notes after them.", "values": {"sites": {"Na1": {"Vzz_1e21_V_per_m2": -0.84, "asymmetry": 0.39, "isotope": "23Na", "quadrupole_coupling_size_MHz": 2.11, "highest_NQR_line_MHz": 1.08}, "Na2": {"Vzz_1e21_V_per_m2": -0.83, "asymmetry": 0.25, "isotope": "23Na", "quadrupole_coupling_size_MHz": 2.1, "highest_NQR_line_MHz": 1.06}, "Pa": {"Vzz_1e21_V_per_m2": 66.0, "asymmetry": 0.02, "Vzz_axis": "at 62° to its shortest bond (to N)"}, "Nb": {"Vzz_1e21_V_per_m2": 7.01, "asymmetry": 0.0, "isotope": "93Nb", "quadrupole_coupling_size_MHz": 54.2, "highest_NQR_line_MHz": 9.04}, "N1": {"Vzz_1e21_V_per_m2": 1.57, "asymmetry": 0.96, "isotope": "14N", "quadrupole_coupling_size_MHz": 0.775, "highest_NQR_line_MHz": 0.768}, "N2": {"Vzz_1e21_V_per_m2": 1.73, "asymmetry": 0.89, "isotope": "14N", "quadrupole_coupling_size_MHz": 0.856, "highest_NQR_line_MHz": 0.832}}}, "structure": {"cell": {"a": 5.915, "b": 10.262, "c": 5.969, "beta": 108.95}, "sites": [["Na", "2a", 0, 0, 0], ["Na", "4g", 0, 0.3435, 0], ["Pa", "4h", 0, 0.1669, 0.5], ["Nb", "2d", 0, 0.5, 0.5], ["N", "4i", 0.2444, 0, 0.6877], ["N", "8j", 0.22, 0.3419, 0.6886]], "relaxed_in": "r²SCAN", "starting_structure": "a calculated one from the Alexandria database"}, "ground_state": {"method": "r²SCAN", "program": "dft", "energy_above_hull_meV_per_atom": 29, "magnetic_order": "none"}, "notes_on_the_results": {"notes": ["Where the asymmetry is near 1, Vzz's sign and axis say little."]}, "run_times": {"this_property": ["r²SCAN single point with electric field gradients (12 atoms, 240 k-points, 800 eV cutoff): 2.2 min on 4 vCPUs (Intel Xeon)."]}}